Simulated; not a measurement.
{"formula": "InGeTe3", "space_group": "R-3", "property": "point defect", "of": {"defect": "O on Te's site"}, "method": {"name": "HSE06 supercell at one k-point, with the atoms held where r²SCAN+rVV10 left them after a search in PBEsol, and corrected for its size", "program": "VASP 6.6.1, with our DFT code for the band gap and the permittivities, and pydefect 0.10.1 for the correction", "known_error": "This sort of defect wasn't checked systematically, but donors' levels deeper than 0.1 eV were 0.3 eV from measured ones on average, and anion vacancies' 0.5 eV."}, "notes": ["Charges from +2 to −2 were calculated, in a supercell of 50 atoms whose images lie 10.9 Å apart. There, at one mean-value k-point, away from Γ, VASP relaxed 18 defect structures with PBEsol, and then, with r²SCAN+rVV10, the best at each charge that the defect held. A relaxation stops, often at its first step in the second functional, once it is predicted to gain under 4 meV more in the first or 8 meV in the second, and that gain is counted. One that runs out of steps may have up to 50 meV left. The size correction (after Kumagai and Oba) uses a static permittivity of 10 to 22 by axis.", "An electron that might trap itself beside it wasn't sought. Only the nearest neighbours are listed, so longer bonds may be left out.", "The remaining notes are on the crystal's structure and ground state.", "Without spin–orbit coupling, a narrow gap in r²SCAN+rVV10 of a compound of Sb, Te, Hg or Tl can be too wide as well as too narrow.", "With spin–orbit coupling a gap in r²SCAN+rVV10 is usually too narrow, so it needn't be nearer the real one than the gap without."], "structure": {"cell": {"a": 7.144, "c": 21.591}, "sites": [["In", "6c", 0, 0, 0.1664], ["Ge", "6c", 0, 0, 0.4442], ["Te", "18f", 0.0012, 0.348, 0.4119]], "relaxed_in": "r²SCAN+rVV10", "starting_structure": "a calculated one from the Open Quantum Materials Database"}, "values": {"host_band_gap_eV": 1.15, "stable_charges": [0], "transition_levels": []}, "ground_state": {"method": "r²SCAN+rVV10", "program": "our DFT code", "energy_above_hull_meV_per_atom": 0, "magnetic_order": "none"}, "notes_on_the_results": {"notes": ["VASP then ran HSE06 on three of the defect's structures and on the perfect cell, with the atoms held. Those are the states that were stable in r²SCAN or might become so, and the hybrid hasn't tested any other charge. The valence-band top is the perfect cell's highest level, moved by r²SCAN's step from its k-point to the true top, and the gap of 1.1 eV is HSE06's by our DFT code. These values leave out spin–orbit coupling, which narrows the ground state's gap by 0.16 eV.", "The defect is neutral at every Fermi level, with no level found in the gap. No positive state was found to be stable in the gap. No negative state was found to be stable in the gap (though the crossing (0/−2) lies only 0.06 eV inside the conduction band).", "Counting from the valence-band top, the study from r²SCAN+rVV10's energies, in the same gap, has (0/−2) at 1.13 eV.", "At a charge of 0, it has 1 Ge at 1.84 Å and 2 In at 2.35 Å, where Te had 1 Ge at 2.58 Å and 2 In at 3.01 Å, and lies 0.9 Å off the site."]}, "run_times": {"this_property": ["Our DFT code, r²SCAN single point, 2 runs (10 atoms): 7 s (50 k-points) and 13 s (128 k-points) on 4 vCPUs (AMD EPYC).", "Our DFT code, r²SCAN single point with band energies, 2 runs (10 atoms, 81 k-points): 7 s (bands at 60 k-points) and 8 s (bands at 88 k-points) on 16 vCPUs (AMD EPYC).", "Our DFT code, r²SCAN single point with band energies, 5 runs (10 atoms): from 10 s (81 k-points, bands at 7 k-points) to 23 s (81 k-points, bands at 19 k-points) on 4 vCPUs, summing to 69 s.", "Our DFT code, HSE06 single point with band energies (10 atoms, 4×4×4 k-mesh, bands at 3 k-points): 1.7 min on 16 vCPUs (AMD EPYC).", "Our DFT code, r²SCAN DFPT Γ-point phonons, permittivity and Born charges with their ground state (10 atoms, 81 k-points, 9×9×9 k-mesh for the density and further k-points of its own for the field's response): 2.8 min on 16 vCPUs (AMD EPYC).", "pydefect, finite-size charge corrections, 19 runs: 2 to 3 s each on 4 vCPUs (AMD EPYC), summing to 43 s.", "Its runs, timed or not, include those on the perfect crystal, and the semilocal search for the defect's structures."]}}